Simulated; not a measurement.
{"formula": "Sc2PuS4", "space_group": "Cmcm", "property": "band gap", "method": {"name": "HSE06, without phonons or spin–orbit coupling", "program": "dft", "known_error": "In our tests HSE06 left no gap in two magnets that are measured to have one of about 1 eV or more."}, "notes": ["The calculation keeps the crystal's symmetry, so it could miss a gap that needs orbitals or charges to order, or atoms to pair.", "The remaining notes are on the crystal's structure and ground state.", "A partly filled 5f shell has several states in r²SCAN, and a calculation can end in one that is up to 0.1 eV per atom above the lowest, with another gap and another ranking of the magnetic orders. In our tests, r²SCAN's volumes for metals with moments on plutonium ran from 6% too small to 10% too large.", "The ground state's moments on plutonium are the spins alone, without the orbital moments that spin–orbit coupling brings. The real moments on plutonium, and their order, may be quite different, and in many such metals they vanish.", "DFT can miss strong correlation in the 5f bands of plutonium, so the real states at the Fermi level may be quite different.", "r²SCAN can give a metal moments that are too large, or that the real one lacks, and can choose the wrong order."], "caution": "Some of these results are doubtful; see the notes after them.", "structure": {"cell": {"a": 3.748, "b": 12.258, "c": 12.649}, "sites": [["Sc", "8f", 0, 0.3681, 0.065], ["Pu", "4c", 0, 0.1167, 0.25], ["S", "4a", 0, 0, 0], ["S", "4c", 0, 0.4461, 0.25], ["S", "8f", 0, 0.2699, 0.6154]], "relaxed_in": "r²SCAN", "starting_structure": "a calculated one from the Alexandria database"}, "values": {"band_gap_eV": 0.0}, "ground_state": {"method": "r²SCAN", "program": "dft", "energy_above_hull_meV_per_atom": 2, "band_gap_eV": 0.0, "band_gap_with_spin_orbit_eV": 0.0, "magnetic_order": "antiferromagnetic"}, "notes_on_the_results": {"notes": ["HSE06's state is the lower of two that were found with the d or f orbitals filled differently, by 5 meV per atom.", "The remaining notes are on the crystal's structure and ground state.", "In its magnetic order, a distortion shifts atoms by up to 0.03 Å, which is averaged out in the structure that is given."]}, "run_times": {"this_property": ["HSE06 single point with band energies, with its SCF unconverged (28 atoms, 27 k-points, bands at 7 k-points, spin-polarised): 3.4 min on 32 vCPUs (Intel Xeon).", "HSE06 single point with band energies, 2 runs (28 atoms, 27 k-points, bands at 7 k-points, spin-polarised): 48 to 73 min each on 32 vCPUs (Intel Xeon).", "PBEsol+U single point, 3 runs (28 atoms, 12 k-points, spin-polarised): 43 s to 8.7 min each on 4 vCPUs (Intel Xeon), summing to 11 min.", "PBEsol+U search for the lowest filling of the orbitals (28 atoms, 12 k-points, spin-polarised, light settings): 8.7 min on 4 vCPUs (Intel Xeon).", "Together these used 68 vCPU-hours."]}}